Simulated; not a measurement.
{"formula": "Ge3Sb4O12", "space_group": "I-43d", "property": "effective masses", "method": {"name": "r²SCAN without spin–orbit coupling or phonons, as the bare bands' conductivity masses, averaged over each edge's carriers at 300 K", "program": "The DFT code and BoltzTraP2 26.3.1", "known_error": "We have no test on bands as narrow as its holes', whose masses depend strongly on the functional, and whose real carriers often hop as small polarons, while in our tests the electrons' masses of 12 semiconductors were 8% off HSE06's."}, "notes": ["The distance to the next band is the least at one k-point, among the states within 0.1 eV of the edge.", "Spin–orbit coupling on its heavy atoms can change the masses markedly.", "Coordinates of k are in the reciprocal axes of the conventional cell.", "The remaining notes are on the crystal's structure and ground state.", "The gap in r²SCAN is typically 20 to 30% too narrow, by our tests."], "values": {"electron_mass_mₑ": 1.5, "electron_density_of_states_mass_mₑ": 4.7, "effective_density_of_conduction_states_at_300_K_per_cm3": 2.5e+20, "conduction_bottom_at": "near k = (0.73, 0.07, 0)", "distance_to_the_next_conduction_band_eV": 0.0, "hole_mass_mₑ": 3.7, "hole_density_of_states_mass_mₑ": 5.1, "effective_density_of_valence_states_at_300_K_per_cm3": 2.9e+20, "valence_top_at": "H", "distance_to_the_next_valence_band_eV": 0.0}, "structure": {"cell": {"a": 10.553}, "sites": [["Ge", "12a", 0.375, 0, 0.25], ["Sb", "16c", 0.0979, 0.0979, 0.0979], ["O", "48e", 0.0337, 0.1189, 0.6786]], "relaxed_in": "r²SCAN", "starting_structure": "a calculated one from the Materials Project"}, "ground_state": {"method": "r²SCAN", "program": "dft", "energy_above_hull_meV_per_atom": 8, "magnetic_order": "none"}, "notes_on_the_results": {"notes": ["Two bands meet at the valence top."]}, "run_times": {"this_property": ["r²SCAN single point with band energies, 6 runs (38 atoms, 3×3×3 k-mesh): from 14 s (bands at 10 k-points) to 3.6 min (bands at 320 k-points) on 16 vCPUs (AMD EPYC), summing to 11 min.", "r²SCAN single point with band energies (38 atoms, 3×3×3 k-mesh, bands at 1 k-point): 42 s on 4 vCPUs (AMD EPYC).", "BoltzTraP2, band interpolation and Boltzmann transport (38 atoms, 14 bands, 249 irreducible k-points): 11 s on 4 vCPUs (AMD EPYC).", "Together these used 2.9 vCPU-hours."]}}